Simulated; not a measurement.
{"formula": "Na2SnSi2O7", "space_group": "P-1", "property": "electric field gradients and quadrupole couplings", "method": {"name": "r²SCAN", "program": "dft", "known_error": "In our tests on 74 crystals, 83 quadrupole couplings of various elements lay typically 10% from the measured ones, and within 25% four times in five, though small ones can be far off."}, "notes": ["The gradients are for atoms at rest. Vzz is the tensor's principal value of largest size. A coupling is the size of eQVzz/h, for the isotope's tabulated quadrupole moment Q (Stone, IAEA, INDC(NDS)-0833, 2021). A site's number counts its element's sites in the structure's order.", "Spin–orbit coupling is left out, which can move the gradients at and beside Sn. In our tests it moved some heavy elements' by next to nothing, and Bi's in Bi₂Se₃ by over half.", "The remaining notes are on the crystal's structure and ground state.", "The gap in r²SCAN is typically 20 to 30% too narrow, by our tests."], "caution": "Some of these results are doubtful; see the notes after them.", "values": {"sites": {"Na1": {"Vzz_1e21_V_per_m2": -0.76, "asymmetry": 0.84, "Vzz_axis": "at 24° to its shortest bond (to O)", "isotope": "23Na", "quadrupole_coupling_size_MHz": 1.91, "highest_NQR_line_MHz": 1.06}, "Na2": {"Vzz_1e21_V_per_m2": 1.3, "asymmetry": 0.41, "Vzz_axis": "at 88° to its shortest bond (to O)", "isotope": "23Na", "quadrupole_coupling_size_MHz": 3.26, "highest_NQR_line_MHz": 1.68}, "Sn": {"Vzz_1e21_V_per_m2": -2.17, "asymmetry": 0.53}, "Si1": {"Vzz_1e21_V_per_m2": 3.1, "asymmetry": 0.64}, "Si2": {"Vzz_1e21_V_per_m2": 2.5, "asymmetry": 0.68}, "O1": {"Vzz_1e21_V_per_m2": 6.55, "asymmetry": 0.75, "isotope": "17O", "quadrupole_coupling_size_MHz": 4.06, "highest_NQR_line_MHz": 1.12}, "O2": {"Vzz_1e21_V_per_m2": 8.73, "asymmetry": 0.37, "isotope": "17O", "quadrupole_coupling_size_MHz": 5.41, "highest_NQR_line_MHz": 1.58}, "O3": {"Vzz_1e21_V_per_m2": 8.22, "asymmetry": 0.38, "isotope": "17O", "quadrupole_coupling_size_MHz": 5.09, "highest_NQR_line_MHz": 1.49}, "O4": {"Vzz_1e21_V_per_m2": 6.96, "asymmetry": 0.5, "isotope": "17O", "quadrupole_coupling_size_MHz": 4.31, "highest_NQR_line_MHz": 1.24}, "O5": {"Vzz_1e21_V_per_m2": 6.89, "asymmetry": 0.55, "isotope": "17O", "quadrupole_coupling_size_MHz": 4.26, "highest_NQR_line_MHz": 1.22}, "O6": {"Vzz_1e21_V_per_m2": 7.37, "asymmetry": 0.62, "isotope": "17O", "quadrupole_coupling_size_MHz": 4.56, "highest_NQR_line_MHz": 1.29}, "O7": {"Vzz_1e21_V_per_m2": 9.48, "asymmetry": 0.09, "isotope": "17O", "quadrupole_coupling_size_MHz": 5.87, "highest_NQR_line_MHz": 1.76}}}, "structure": {"cell": {"a": 5.313, "b": 6.561, "c": 8.656, "alpha": 71.74, "beta": 86.82, "gamma": 85.62}, "sites": [["Na", "2i", 0.2311, 0.3471, 0.5024], ["Na", "2i", 0.2538, 0.1327, 0.9092], ["Sn", "2i", 0.2151, 0.7132, 0.7285], ["Si", "2i", 0.2244, 0.6393, 0.1438], ["Si", "2i", 0.3207, 0.939, 0.3362], ["O", "2i", 0.023, 0.4437, 0.739], ["O", "2i", 0.1234, 0.1306, 0.3451], ["O", "2i", 0.1339, 0.7182, 0.9584], ["O", "2i", 0.2775, 0.8749, 0.1687], ["O", "2i", 0.3019, 0.7199, 0.4905], ["O", "2i", 0.3866, 0.9961, 0.6855], ["O", "2i", 0.4776, 0.4911, 0.1922]], "relaxed_in": "r²SCAN", "starting_structure": "a guess, made by putting other elements into another crystal's structure, and relaxing or resizing it with learned potentials"}, "ground_state": {"method": "r²SCAN", "program": "dft", "energy_above_hull_meV_per_atom": 0, "magnetic_order": "none"}, "notes_on_the_results": {"notes": ["Where the asymmetry is near 1, Vzz's sign and axis say little."]}, "run_times": {"this_property": ["r²SCAN single point with electric field gradients (24 atoms, 144 k-points): 19 s on 16 vCPUs (Intel Xeon)."]}}